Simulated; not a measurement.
{"reaction": "TaH5 → TaH4 + H", "what": "Loss of H from tantalum pentahydride as a radical, in the gas", "about": "Each species is calculated as one uncharged molecule in vacuum, in its lowest form found, whatever its form in a real solid, liquid or vapour. Molecules are chosen to fill series, and some have never been made.", "series": ["Loss of H from MH5 as a radical, in the gas", "Loss of X from TaX5 as a radical, in the gas", "Loss of H from TaHZ4 as a radical, in the gas", "Loss of H from TaHₙ as a radical, in the gas"], "method": {"program": "The DFT code, in Gaussian basis sets, with all electrons and scalar relativity (X2C).", "structures": "Shapes, conformers and spins were searched with the learned potential OrbMol-v2. The lowest few of each spin were then relaxed in PBE0-D3(BJ), which also gave the harmonic vibrations. That used x2c-TZVPPall on C and H, and the energies' basis on other atoms.", "energies": "Single points on those structures, each with a search for lower electronic states, in x2c-TZVPPall (quadruple zeta from K on) with added diffuse functions, and with no counterpoise correction. Open shells are unrestricted, and so is a singlet where that lowers it. Each species has the spin that is lowest in ωB97M-V, which is the main method. ωB97M(2) is a double hybrid. Its second-order term can fail badly for a partly filled d shell, above all in the first row.", "CCSD(T)": "On restricted Hartree–Fock orbitals, in x2c-TZVPPall, plus MP2's change on going to x2c-QZVPPall with added diffuse functions. Hf to Hg instead have cc-pwCVTZ-PP and cc-pwCVQZ-PP, with core potentials. The valence is correlated, with any shells just under it, and the rest is frozen. It isn't extrapolated to a complete basis. Where CCSD(T)'s reference wasn't Hartree–Fock's lowest determinant, both runs of MP2 kept that reference, by maximum overlap. ", "thermal_terms": "An ideal gas at 1 bar, of rigid rotors with PBE0-D3(BJ)'s unscaled harmonic vibrations. The entropy of modes under about 100 cm⁻¹ is damped by Grimme's formula. Only one conformer counts, so entropies and free energies of floppy molecules are rough. All the methods share these terms, and the spin–orbit shift.", "charges_and_bond_orders": "Intrinsic charges and spin populations come from the DFT code's own form of intrinsic atomic orbitals, and bond orders are Wiberg–Mayer indices in similar orbitals.", "spin_orbit_coupling": "Its shift is that of self-consistent two-component PBE0, in a triple-zeta basis with spin–orbit core potentials on heavy atoms. A light degenerate radical has its first-order lowering instead, and a free F, Cl or Br atom has its hydride's shift plus that lowering (an atom's from the DFT code's built-in PBE atom)."}, "check_against_measurements": "This reaction counts as unchecked, as the check had too few cases like it. On 30 measured transition metals' bond enthalpies (nearly all to F, Cl or methyl, and none of them to Zr or Hf), ωB97M-V is off by a mean of 18 kJ/mol (4.8%), and passes the marks that were set beforehand.", "check_of_the_search": "Of 139 random reactions that were searched again, with 2.5 times the effort and other random starts, 0 of 263 species and 2 of 32 saddles came out over 4 kJ/mol lower. The largest fall in a barrier was 41 kJ/mol (13%). The reaction enthalpies moved by a mean of 0.1 kJ/mol (0.04%). That leaves out 1 whose repeat hadn't ended.", "doubts": ["Some of these results are doubtful; see the notes after them."], "products_less_reactants": {"enthalpy_at_298_K_kJ_per_mol": {"ωB97M-V": 258.7, "PBE0-D3(BJ)": 255.8, "r²SCAN-D4": 265.5, "ωB97M(2)": 264.6, "CCSD(T)": 263.5}, "agreement": "The 5 values agree on its sign. They span 10 kJ/mol, or 4% of ωB97M-V's.", "its_parts_kJ_per_mol": {"ωB97M-V electronic energy": 275.6, "spin–orbit shift": 0.2, "PBE0-D3(BJ) zero-point energy": -22.0, "heating to 298 K": 4.9}, "PBE0-D3(BJ)_entropy_at_298_K_J_per_mol_K": 105, "ωB97M-V_Gibbs_energy_at_1_bar_kJ_per_mol": {"298 K": 227, "500 K": 205, "700 K": 182}, "D3(BJ)_dispersion's_part_of_PBE0's_value_kJ_per_mol": 1.5}, "the_broken_bond_in_PBE0-D3(BJ)": {"ligand": "H", "distances_Å": {"Ta–H": 1.78}, "bond_order": 0.91, "relaxed_force_constant_N_per_m": 198, "ligand's_intrinsic_charge_e": -0.31, "ligand's_Bader_charge_e": -0.52, "electronic_energy_to_part_the_unrelaxed_fragments_kJ_per_mol": 344, "their_relaxation_afterwards_kJ_per_mol": {"the rest": -72, "the ligand": 0}}, "ceilings_on_the_rate": {"method": "A rough ceiling, as no path was searched: the equilibrium constant, times the rate at which the two products would rejoin if every collision of hard spheres 5 Å across did so, and at most kT/h. A barrier to rejoining, a change of spin or the need to line up makes the real rate lower, perhaps by powers of ten. It's the forward rate alone, in the high-pressure limit, so a small molecule at a reactor's pressure can be far slower, and a surface far faster. The rates aren't checked against measurements, and an error of 10 kJ/mol changes one 8-fold at 300 °C. The methods share their entropies, whose error can be tenfold too, and isn't in the spread.", "200 °C": {"log10_of_the_rate_per_s": {"ωB97M-V": -12.4, "PBE0-D3(BJ)": -12.1, "r²SCAN-D4": -13.1, "ωB97M(2)": -13.0, "CCSD(T)": -12.9}, "spread_across_methods_in_powers_of_ten": 1.1, "in_ωB97M-V": {"set_by": "the products' parting", "ΔH_kJ_per_mol": 261, "log10_of_the_prefactor_of_exp(−ΔH/RT)_per_s": 16.4}}, "300 °C": {"log10_of_the_rate_per_s": {"ωB97M-V": -7.4, "PBE0-D3(BJ)": -7.1, "r²SCAN-D4": -8.0, "ωB97M(2)": -7.9, "CCSD(T)": -7.8}, "spread_across_methods_in_powers_of_ten": 0.9, "in_ωB97M-V": {"set_by": "the products' parting", "ΔH_kJ_per_mol": 262, "log10_of_the_prefactor_of_exp(−ΔH/RT)_per_s": 16.5}}, "400 °C": {"log10_of_the_rate_per_s": {"ωB97M-V": -3.9, "PBE0-D3(BJ)": -3.7, "r²SCAN-D4": -4.4, "ωB97M(2)": -4.3, "CCSD(T)": -4.2}, "spread_across_methods_in_powers_of_ten": 0.8, "in_ωB97M-V": {"set_by": "the products' parting", "ΔH_kJ_per_mol": 263, "log10_of_the_prefactor_of_exp(−ΔH/RT)_per_s": 16.5}}}, "species": [{"species": "TaH5", "name": "tantalum pentahydride", "formula": "H5Ta", "spin": "singlet", "starts_relaxed": {"by the learned potential": 16, "by DFT, until clearly higher": 3}, "in_PBE0-D3(BJ)": {"bonds_to_the_centre": [{"ligand": "H", "count": 4, "distances_Å": {"Ta–H": 1.743}, "bond_order": 0.9, "relaxed_force_constant_N_per_m": 184, "ligand's_intrinsic_charge_e": -0.21}, {"ligand": "H", "count": 1, "distances_Å": {"Ta–H": 1.78}, "bond_order": 0.91, "relaxed_force_constant_N_per_m": 198, "ligand's_intrinsic_charge_e": -0.31}], "angles_degrees": {"H–Ta–H": [77, 118, 124]}, "centre's_charge_e": {"intrinsic": 1.16, "Bader": 2.18}, "dipole_moment_D": 1.72, "highest_filled_level_eV": -8.74, "orbital_gap_eV": 5.83, "zero_point_energy_kJ_per_mol": 83.4, "entropy_at_298_K_J_per_mol_K": 261, "strongest_harmonic_infrared_bands_[cm⁻¹,km/mol]": [[214, 36], [751, 116], [1840, 374], [1911, 633], [1960, 53]], "atoms_Å": "Ta 0.000 0.000 0.000; H 1.300 0.725 0.906; H -0.480 0.501 -1.599; H -0.580 1.622 0.271; H -0.894 -1.341 0.756; H 1.399 -0.394 -0.963"}}, {"species": "TaH4", "name": "tantalum tetrahydride", "formula": "H4Ta", "spin": "doublet", "⟨S²⟩_in_ωB97M-V": 0.754, "starts_relaxed": {"by the learned potential": 16, "by DFT, until clearly higher": 5}, "in_PBE0-D3(BJ)": {"bonds_to_the_centre": [{"ligand": "H", "count": 4, "distances_Å": {"Ta–H": 1.76}, "bond_order": 0.93, "relaxed_force_constant_N_per_m": 204, "ligand's_intrinsic_charge_e": -0.28}], "angles_degrees": {"H–Ta–H": [107, 111]}, "centre's_charge_e": {"intrinsic": 1.1, "Bader": 1.96}, "centre's_intrinsic_spin_population": 1.11, "dipole_moment_D": 0.0, "highest_filled_level_eV": -5.73, "orbital_gap_eV": 2.76, "zero_point_energy_kJ_per_mol": 61.3, "entropy_at_298_K_J_per_mol_K": 252, "strongest_harmonic_infrared_bands_[cm⁻¹,km/mol]": [[503, 138], [537, 308], [1858, 546], [1870, 403]], "atoms_Å": "Ta 0.000 0.000 0.000; H 0.649 -1.393 -0.857; H 1.017 1.416 -0.240; H -0.048 -0.294 1.735; H -1.618 0.271 -0.639"}}, {"species": "H", "name": "hydrogen atom", "formula": "H", "smiles": "[H]", "spin": "doublet", "⟨S²⟩_in_ωB97M-V": 0.75}], "notes_on_the_results": {"doubts": ["The DFT code warned of TaH4 in CCSD(T) (reference not lowest), so that method's value is less sure."]}, "run_times": ["search over shapes, conformers and spins, with the learned potential OrbMol-v2, 2 runs (5 to 6 atoms): 19 to 26 s each on 4 vCPUs (AMD EPYC).", "PBE0-D3(BJ) relaxations and vibrations, in the DFT code, 3 runs (1 to 6 atoms): 4 to 531 s each on 4 vCPUs (AMD EPYC, Intel Xeon).", "single points in four functionals, with PBE0's charges and bond orders, in the DFT code, 3 runs (1 to 6 atoms): 7 to 145 s each on 4 vCPUs (AMD EPYC, Intel Xeon).", "PBE0 single points without and with spin–orbit coupling, in the DFT code, 3 runs (1 to 6 atoms): 3 to 25 s each on 4 vCPUs (AMD EPYC).", "CCSD(T) in a triple-zeta basis, and MP2 in a quadruple-zeta one, in the DFT code, 3 runs (5 to 6 atoms): 12 to 118 s each on 8 vCPUs (AMD EPYC, Intel Xeon).", "CCSD(T) in a triple-zeta basis, and MP2 in a quadruple-zeta one, in the DFT code (1 atoms): 2 s on 4 vCPUs (AMD EPYC).", "PBE0-D3(BJ) single points of the two unrelaxed fragments, in the DFT code (5 atoms): 13 s on 4 vCPUs (AMD EPYC)."]}